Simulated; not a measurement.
{"material": "Na on AlN(000-1)", "family": "contacts to nitride semiconductors", "design": {"semiconductor": "AlN", "face": "(000-1)", "contact": "Na"}, "name": "Na on AlN(000-1)", "semiconductor": "AlN", "semiconductor_face": "(000-1)", "contact": "Na", "contact_structure": "bcc", "contact_space_group": "Im-3m", "spin": "none, so any magnetic order is left out", "terminating_element": null, "segregated_element": null, "method": "Periodic cells of alternating semiconductor and contact, each with two interfaces and its own orientation of the contact, which takes the strain. The learned potential PET-MAD chose each cell's endings and arrangement. Our DFT code then relaxed all but the semiconductor's middle in r²SCAN (PAW, 480 eV). A barrier joins r²SCAN's Fermi level to the bulk's HSE06 band edges through the electrostatic potential in that middle, with spin–orbit coupling in the valence edge. It is the named face's, and the interface energy is the mean of that face's and the opposite one's. The interface energy is against the bulk semiconductor and the strained contact, whose strain energy is the learned potential's, at the chemical potentials given, which are in the middle of any range that is left free, and against the pure element for any added atoms. That with no reservoir has each cell at the potentials that favour it least, of those that the two crystals allow. A relaxation has settled once its forces are under 0.12 eV/Å and the next step promises under 0.03 eV, or once they are under 0.35 eV/Å and two steps have gained under 0.03 eV.", "check_against_measurements": {"summary": "This method failed its comparison with measurements on such contacts. Against published electron barriers of 13 contacts on GaN and AlN, it was 1.16 eV off (root mean square), though studies of n-type and p-type layers differ by more than that among themselves. Within one study, the difference between two contacts was 1.00 eV off, which is worse than the 0.42 eV of predicting none. AlGaN₂, BN, most compounds and interface energies are unchecked. That comparison came before the search was made to favour stoichiometric faces, and a rerun of most of its cases was still worse than predicting none. The calculated gaps of GaN and AlN are 3.15 and 5.61 eV, against a measured 3.43 (Liu et al., MRS Proceedings) and 6.02 (Physical Review B 82, 075208, 2010). So these values are this method's, and aren't known to be a real contact's.", "properties": {}}, "notes": ["on this polar face the barrier is rough, as the potential's slope in the semiconductor's middle is followed in a straight line to the face", "every interface is clean and at 0 K; the search lets the outer 3 to 4 Å of each crystal mix, which for a reactive metal can take up most or all of the contact, as that may be only 11 Å thick", "the search is short and can miss the lowest arrangement, and the barriers have no image lowering or band bending", "the k-mesh is shifted to leave out the zone's centre, so states at a band's very edge aren't sampled; a negative barrier means that the Fermi level lies in the band, and its size is rough", "VASP supplied the band edges' small steps from the k-mesh to the true extrema, and the spin–orbit shift", "in choosing the cells, any more or less N than a stoichiometric face has was priced at whichever end of the semiconductor's range of chemical potentials favours it least", "the search could add or remove outer atoms, so the element that meets the contact needn't be the one that usually ends this face"], "electron_barrier_eV": 4.13, "hole_barrier_eV": 1.47, "hse06_band_gap_eV": 5.61, "interface_energy_J_per_m2": 1.74, "interface_energy_with_no_reservoir_J_per_m2": 1.74, "values_are": "means over the cells", "cells_without_a_result": 0, "barrier_standard_error_eV": 0.24, "barrier_standard_error_is": "from these cells' scatter", "chemical_potentials_against_the_elements_eV": {"Al": -1.63, "N": -1.63, "Na": 0.0}, "cells": [{"contact_face": "(211)", "contact_strains_percent": [4.0, -1.9], "area_angstrom2": 66.8, "formula": "Al72N72Na26", "electron_barrier_eV": 3.95, "hole_barrier_eV": 1.66, "interface_energy_J_per_m2": 1.69, "rough_electron_barrier_at_the_opposite_face_eV": 1.72, "k_mesh": [4, 4, 1], "largest_force_eV_per_angstrom": 0.11, "relaxation_settled": true, "thickest_mixed_layer_angstrom": 0.0, "contact_atoms": 26, "contact_atoms_over_3.6_angstrom_from_the_semiconductors": 12, "structure_from_the_learned_potential": {"lattice_angstrom": [[6.212, 0.0, 0.0], [0.0, 10.759, 0.0], [-0.111, 4.039, 34.992]], "species": ["Na", "Na", "Na", "Na", "Na", "Na", "Al", "Al", "Al", "Al", "Al", "Al", "Al", "Al", "N", "N", "N", "N", "N", "N", "N", "N", "Al", "Al", "Al", "Al", "Al", "Al", "Al", "Al", "N", "N", "N", "N", "N", "N", "N", "N", "Al", "Al", "Al", "Al", "Al", "Al", "Al", "Al", "N", "N", "N", "N", "N", "N", "N", "N", "Al", "Al", "Al", "Al", "Al", "Al", "Al", "Al", "N", "N", "N", "N", "N", "N", "N", "N", "Al", "Al", "Al", "Al", "Al", "Al", "Al", "Al", "N", "N", "N", "N", "N", "N", "N", "N", "Al", "Al", "Al", "Al", "Al", "Al", "Al", "Al", "N", "N", "N", "N", "N", "N", "N", "N", "Al", "Al", "Al", "Al", "Al", "Al", "Al", "Al", "N", "N", "N", "N", "N", "N", "N", "N", "Al", "Al", "Al", "Al", "Al", "Al", "Al", "Al", "N", "N", "N", "N", "N", "N", "N", "N", "Al", "Al", "Al", "Al", "Al", "Al", "Al", "Al", "N", "N", "N", "N", "N", "N", "N", "N", "Na", "Na", "Na", "Na", "Na", "Na", "Na", "Na", "Na", "Na", "Na", "Na", "Na", "Na", "Na", "Na", "Na", "Na", "Na", "Na"], "cartesian_positions_angstrom": [[3.645, 10.685, -12.869], [3.451, 7.127, -13.259], [3.492, 3.556, -13.216], [0.349, 1.747, -13.258], [0.385, 8.934, -13.215], [0.534, 5.308, -12.864], [3.104, 5.376, -10.357], [1.564, 2.701, -10.332], [4.671, 2.679, -10.328], [1.566, 8.059, -10.328], [4.67, 8.081, -10.333], [6.21, 10.756, -10.357], [3.102, 10.76, -9.647], [6.208, 5.38, -9.646], [1.521, 0.917, -9.656], [4.689, 0.907, -9.646], [3.119, 3.586, -9.679], [3.111, 8.932, -9.646], [0.013, 8.965, -9.679], [4.627, 6.296, -9.656], [0.004, 3.552, -9.646], [1.583, 6.287, -9.645], [3.109, 3.587, -7.762], [1.495, 0.93, -7.713], [3.108, 8.902, -7.705], [4.714, 0.927, -7.707], [0.003, 8.966, -7.762], [4.601, 6.31, -7.713], [1.609, 6.306, -7.706], [0.002, 3.523, -7.705], [6.21, 5.38, -7.311], [0.001, -0.012, -7.152], [3.103, 0.001, -7.31], [4.672, 8.075, -7.153], [4.651, 2.695, -7.152], [1.566, 2.696, -7.153], [1.545, 8.073, -7.152], [3.108, 5.368, -7.151], [-0.0, 5.38, -5.278], [1.547, 8.073, -5.243], [0.001, -0.009, -5.244], [1.562, 2.694, -5.243], [3.107, 5.371, -5.242], [4.668, 8.073, -5.243], [3.106, 10.76, -5.277], [4.653, 2.694, -5.243], [4.667, 6.272, -4.708], [6.213, 8.965, -4.68], [4.652, 0.892, -4.71], [6.212, 3.595, -4.71], [1.546, 6.271, -4.71], [3.106, 8.974, -4.71], [1.56, 0.892, -4.709], [3.107, 3.586, -4.68], [4.659, 6.276, -2.781], [6.212, 8.966, -2.781], [4.659, 0.897, -2.781], [6.212, 3.586, -2.781], [1.553, 6.276, -2.781], [3.106, 8.966, -2.781], [1.553, 0.897, -2.781], [3.106, 3.586, -2.781], [0.0, 5.38, -2.193], [1.553, 8.069, -2.193], [0.0, 0.0, -2.193], [1.553, 2.69, -2.193], [3.106, 5.38, -2.193], [4.659, 8.069, -2.193], [3.106, 10.759, -2.193], [4.659, 2.69, -2.193], [0.0, 5.38, -0.294], [1.553, 8.069, -0.294], [0.0, 0.0, -0.294], [1.553, 2.69, -0.294], [3.106, 5.38, -0.294], [4.659, 8.069, -0.294], [3.106, 10.759, -0.294], [4.659, 2.69, -0.294], [4.659, 6.276, 0.294], [6.212, 8.966, 0.294], [4.659, 0.897, 0.294], [6.212, 3.586, 0.294], [1.553, 6.276, 0.294], [3.106, 8.966, 0.294], [1.553, 0.897, 0.294], [3.106, 3.586, 0.294], [4.659, 6.276, 2.193], [6.212, 8.966, 2.193], [4.659, 0.897, 2.193], [6.212, 3.586, 2.193], [1.553, 6.276, 2.193], [3.106, 8.966, 2.193], [1.553, 0.897, 2.193], [3.106, 3.586, 2.193], [0.0, 5.38, 2.781], [1.553, 8.069, 2.781], [0.0, 0.0, 2.781], [1.553, 2.69, 2.781], [3.106, 5.38, 2.781], [4.659, 8.069, 2.781], [3.106, 10.759, 2.781], [4.659, 2.69, 2.781], [0.001, 5.38, 4.684], [1.554, 8.07, 4.684], [0.001, 0.0, 4.684], [1.554, 2.69, 4.684], [3.107, 5.38, 4.684], [4.66, 8.07, 4.684], [3.107, 10.76, 4.684], [4.66, 2.69, 4.684], [4.659, 6.276, 5.271], [6.212, 8.966, 5.271], [4.659, 0.896, 5.271], [6.212, 3.586, 5.271], [1.553, 6.276, 5.271], [3.106, 8.966, 5.271], [1.553, 0.896, 5.271], [3.106, 3.586, 5.271], [1.554, 6.276, 7.174], [0.001, 3.587, 7.174], [3.107, 3.587, 7.174], [1.554, 0.897, 7.174], [3.107, 8.966, 7.174], [0.001, 8.966, 7.174], [4.66, 6.276, 7.174], [4.66, 0.897, 7.174], [4.66, 2.69, 7.754], [0.001, 5.38, 7.754], [3.107, 5.38, 7.754], [4.66, 8.069, 7.754], [1.554, 2.69, 7.754], [3.107, -0.0, 7.754], [0.001, 10.759, 7.754], [1.554, 8.069, 7.754], [4.662, 2.689, 9.657], [3.109, 5.378, 9.657], [0.004, 5.379, 9.657], [4.662, 8.068, 9.657], [1.556, 2.689, 9.657], [3.109, 10.758, 9.656], [0.004, 10.758, 9.657], [1.556, 8.069, 9.657], [4.661, 6.276, 10.305], [4.66, 0.894, 10.306], [3.11, 3.585, 10.305], [0.002, 3.584, 10.305], [3.109, 8.964, 10.306], [0.004, 8.966, 10.306], [1.554, 6.275, 10.306], [1.555, 0.896, 10.305], [4.68, 4.495, 11.93], [4.668, 9.852, 11.93], [6.2, 1.784, 11.928], [3.094, 7.164, 11.928], [3.106, 1.801, 11.93], [6.212, 7.181, 11.932], [1.563, 4.47, 11.93], [1.575, 9.873, 11.93], [3.932, 0.405, 15.409], [3.91, 3.969, 15.435], [3.954, 7.571, 15.434], [0.848, 2.192, 15.428], [0.824, 5.789, 15.409], [0.803, 9.346, 15.439], [3.91, 2.215, 18.656], [3.903, 5.744, 18.662], [3.921, 9.35, 18.574], [0.815, 3.97, 18.568], [0.804, 7.596, 18.66], [0.794, 0.365, 18.659]]}, "structure_relaxed_in_r2scan": {"lattice_angstrom": [[6.212, 0.0, 0.0], [0.0, 10.759, 0.0], [-0.396, 4.024, 35.027]], "species": ["Na", "Na", "Na", "Na", "Na", "Na", "Al", "Al", "Al", "Al", "Al", "Al", "Al", "Al", "N", "N", "N", "N", "N", "N", "N", "N", "Al", "Al", "Al", "Al", "Al", "Al", "Al", "Al", "N", "N", "N", "N", "N", "N", "N", "N", "Al", "Al", "Al", "Al", "Al", "Al", "Al", "Al", "N", "N", "N", "N", "N", "N", "N", "N", "Al", "Al", "Al", "Al", "Al", "Al", "Al", "Al", "N", "N", "N", "N", "N", "N", "N", "N", "Al", "Al", "Al", "Al", "Al", "Al", "Al", "Al", "N", "N", "N", "N", "N", "N", "N", "N", "Al", "Al", "Al", "Al", "Al", "Al", "Al", "Al", "N", "N", "N", "N", "N", "N", "N", "N", "Al", "Al", "Al", "Al", "Al", "Al", "Al", "Al", "N", "N", "N", "N", "N", "N", "N", "N", "Al", "Al", "Al", "Al", "Al", "Al", "Al", "Al", "N", "N", "N", "N", "N", "N", "N", "N", "Al", "Al", "Al", "Al", "Al", "Al", "Al", "Al", "N", "N", "N", "N", "N", "N", "N", "N", "Na", "Na", "Na", "Na", "Na", "Na", "Na", "Na", "Na", "Na", "Na", "Na", "Na", "Na", "Na", "Na", "Na", "Na", "Na", "Na"], "cartesian_positions_angstrom": [[3.429, 10.714, -13.425], [3.365, 7.148, -13.277], [3.346, 3.538, -13.237], [0.26, 1.768, -13.277], [0.24, 8.918, -13.237], [0.322, 5.335, -13.425], [3.1, 5.39, -10.288], [1.553, 2.699, -10.319], [4.67, 2.685, -10.318], [1.564, 8.065, -10.318], [4.659, 8.079, -10.319], [6.206, 10.769, -10.288], [3.097, 10.765, -10.212], [6.203, 5.386, -10.211], [1.541, 0.906, -9.663], [4.659, 0.898, -9.659], [3.111, 3.59, -9.691], [3.107, 8.966, -9.665], [0.005, 8.97, -9.691], [4.647, 6.286, -9.663], [0.002, 3.586, -9.664], [1.553, 6.278, -9.659], [3.108, 3.584, -7.766], [1.547, 0.902, -7.748], [3.107, 8.961, -7.752], [4.661, 0.899, -7.746], [0.002, 8.964, -7.766], [4.653, 6.281, -7.748], [1.555, 6.279, -7.746], [0.001, 3.581, -7.752], [6.209, 5.379, -7.186], [-0.0, -0.005, -7.179], [3.104, -0.001, -7.186], [4.662, 8.071, -7.177], [4.658, 2.69, -7.177], [1.556, 2.692, -7.177], [1.552, 8.07, -7.177], [3.105, 5.375, -7.179], [-0.0, 5.379, -5.267], [1.553, 8.07, -5.266], [0.0, -0.002, -5.267], [1.555, 2.691, -5.266], [3.106, 5.377, -5.267], [4.661, 8.07, -5.266], [3.106, 10.759, -5.267], [4.658, 2.69, -5.266], [4.659, 6.276, -4.692], [6.213, 8.966, -4.689], [4.659, 0.897, -4.692], [6.212, 3.587, -4.692], [1.553, 6.276, -4.692], [3.106, 8.967, -4.692], [1.553, 0.897, -4.692], [3.107, 3.587, -4.689], [4.659, 6.276, -2.781], [6.212, 8.966, -2.781], [4.659, 0.897, -2.781], [6.212, 3.586, -2.781], [1.553, 6.276, -2.781], [3.106, 8.966, -2.781], [1.553, 0.897, -2.781], [3.106, 3.586, -2.781], [0.0, 5.38, -2.193], [1.553, 8.069, -2.193], [0.0, 0.0, -2.193], [1.553, 2.69, -2.193], [3.106, 5.38, -2.193], [4.659, 8.069, -2.193], [3.106, 10.759, -2.193], [4.659, 2.69, -2.193], [0.0, 5.38, -0.294], [1.553, 8.069, -0.294], [0.0, 0.0, -0.294], [1.553, 2.69, -0.294], [3.106, 5.38, -0.294], [4.659, 8.069, -0.294], [3.106, 10.759, -0.294], [4.659, 2.69, -0.294], [4.659, 6.276, 0.294], [6.212, 8.966, 0.294], [4.659, 0.897, 0.294], [6.212, 3.586, 0.294], [1.553, 6.276, 0.294], [3.106, 8.966, 0.294], [1.553, 0.897, 0.294], [3.106, 3.586, 0.294], [4.659, 6.276, 2.193], [6.212, 8.966, 2.193], [4.659, 0.897, 2.193], [6.212, 3.586, 2.193], [1.553, 6.276, 2.193], [3.106, 8.966, 2.193], [1.553, 0.897, 2.193], [3.106, 3.586, 2.193], [0.0, 5.38, 2.781], [1.553, 8.069, 2.781], [0.0, 0.0, 2.781], [1.553, 2.69, 2.781], [3.106, 5.38, 2.781], [4.659, 8.069, 2.781], [3.106, 10.759, 2.781], [4.659, 2.69, 2.781], [0.0, 5.38, 4.689], [1.553, 8.069, 4.689], [0.0, 0.0, 4.689], [1.553, 2.69, 4.689], [3.106, 5.38, 4.689], [4.659, 8.069, 4.689], [3.106, 10.759, 4.689], [4.659, 2.69, 4.689], [4.659, 6.277, 5.265], [6.212, 8.967, 5.265], [4.659, 0.897, 5.265], [6.212, 3.587, 5.265], [1.553, 6.277, 5.265], [3.106, 8.966, 5.265], [1.553, 0.897, 5.265], [3.106, 3.587, 5.265], [1.553, 6.276, 7.175], [0.0, 3.586, 7.175], [3.106, 3.586, 7.175], [1.553, 0.896, 7.175], [3.106, 8.966, 7.175], [0.0, 8.966, 7.175], [4.66, 6.276, 7.175], [4.659, 0.896, 7.175], [4.659, 2.689, 7.747], [0.0, 5.379, 7.747], [3.106, 5.379, 7.747], [4.659, 8.069, 7.747], [1.554, 2.689, 7.747], [3.106, -0.0, 7.747], [0.0, 10.758, 7.747], [1.554, 8.069, 7.747], [4.659, 2.69, 9.655], [3.106, 5.379, 9.655], [0.001, 5.38, 9.655], [4.66, 8.069, 9.655], [1.554, 2.69, 9.655], [3.107, 10.759, 9.655], [0.0, 10.758, 9.655], [1.553, 8.069, 9.655], [4.659, 6.277, 10.288], [4.659, 0.897, 10.289], [3.107, 3.587, 10.29], [0.001, 3.587, 10.288], [3.107, 8.966, 10.288], [0.001, 8.967, 10.29], [1.553, 6.276, 10.289], [1.554, 0.898, 10.288], [4.67, 4.491, 11.952], [4.664, 9.856, 11.962], [6.201, 1.788, 11.953], [3.095, 7.168, 11.953], [3.103, 1.799, 11.965], [6.209, 7.178, 11.965], [1.558, 4.476, 11.961], [1.564, 9.871, 11.952], [3.934, 0.404, 15.395], [3.919, 3.985, 15.415], [3.942, 7.579, 15.412], [0.836, 2.199, 15.411], [0.828, 5.784, 15.394], [0.814, 9.364, 15.415], [3.958, 2.184, 18.428], [3.952, 5.788, 18.44], [3.946, 9.366, 18.451], [0.84, 3.987, 18.45], [0.852, 7.564, 18.429], [0.846, 0.408, 18.439]]}}, {"contact_face": "(110)", "contact_strains_percent": [4.0, 1.9], "area_angstrom2": 66.8, "formula": "Al72N72Na23", "electron_barrier_eV": 3.85, "hole_barrier_eV": 1.76, "interface_energy_J_per_m2": 1.74, "rough_electron_barrier_at_the_opposite_face_eV": 1.61, "k_mesh": [4, 4, 1], "largest_force_eV_per_angstrom": 0.112, "relaxation_settled": true, "thickest_mixed_layer_angstrom": 0.0, "contact_atoms": 23, "contact_atoms_over_3.6_angstrom_from_the_semiconductors": 10, "structure_from_the_learned_potential": {"lattice_angstrom": [[-3.106, 5.38, 0.0], [-7.765, -8.069, 0.0], [-1.831, -4.082, 34.502]], "species": ["Na", "Na", "Na", "Na", "Na", "Na", "Na", "Na", "Na", "Na", "Al", "Al", "Al", "Al", "Al", "Al", "Al", "Al", "N", "N", "N", "N", "N", "N", "N", "N", "Al", "Al", "Al", "Al", "Al", "Al", "Al", "Al", "N", "N", "N", "N", "N", "N", "N", "N", "Al", "Al", "Al", "Al", "Al", "Al", "Al", "Al", "N", "N", "N", "N", "N", "N", "N", "N", "Al", "Al", "Al", "Al", "Al", "Al", "Al", "Al", "N", "N", "N", "N", "N", "N", "N", "N", "Al", "Al", "Al", "Al", "Al", "Al", "Al", "Al", "N", "N", "N", "N", "N", "N", "N", "N", "Al", "Al", "Al", "Al", "Al", "Al", "Al", "Al", "N", "N", "N", "N", "N", "N", "N", "N", "Al", "Al", "Al", "Al", "Al", "Al", "Al", "Al", "N", "N", "N", "N", "N", "N", "N", "N", "Al", "Al", "Al", "Al", "Al", "Al", "Al", "Al", "N", "N", "N", "N", "N", "N", "N", "N", "Al", "Al", "Al", "Al", "Al", "Al", "Al", "Al", "N", "N", "N", "N", "N", "N", "N", "N", "Na", "Na", "Na", "Na", "Na", "Na", "Na", "Na", "Na", "Na", "Na", "Na", "Na"], "cartesian_positions_angstrom": [[-5.91, 0.486, -16.215], [-2.537, -1.161, -16.124], [-6.184, -3.28, -16.077], [-2.237, 2.589, -16.204], [-9.734, -1.746, -16.073], [-8.103, -4.477, -13.19], [-4.012, 1.508, -13.194], [-4.022, 5.151, -12.915], [-7.732, -0.667, -13.24], [-4.22, -2.076, -12.876], [-6.208, -0.006, -10.327], [-6.202, -5.38, -10.33], [-4.667, 2.701, -10.338], [-1.562, 2.683, -10.332], [0.002, -0.0, -9.665], [-3.109, -0.005, -10.364], [-7.752, -2.678, -10.315], [-4.65, -2.692, -9.626], [-4.662, 0.897, -9.696], [-7.762, -4.482, -9.689], [-3.103, 3.552, -9.654], [-9.286, -1.778, -9.649], [-4.652, -4.52, -9.643], [-1.582, 0.912, -9.66], [-6.232, -1.777, -9.635], [-3.073, -1.772, -9.631], [-4.668, 0.892, -7.77], [-3.101, 3.516, -7.71], [-7.762, -4.482, -7.76], [-4.657, -4.548, -7.699], [-9.268, -1.764, -7.704], [-1.613, 0.936, -7.715], [-6.264, -1.762, -7.694], [-3.035, -1.75, -7.7], [-4.65, -2.688, -7.307], [-3.121, 0.018, -7.154], [-7.766, -2.702, -7.152], [-9.3, -5.37, -7.155], [-0.007, -0.003, -7.311], [-4.651, 2.669, -7.155], [-6.222, -5.375, -7.153], [-6.202, 0.004, -7.148], [-7.764, -2.699, -5.242], [-6.202, 0.005, -5.239], [-4.656, 2.68, -5.244], [-6.218, -5.376, -5.242], [-4.656, -2.69, -5.276], [-3.112, 0.008, -5.244], [-9.307, -5.375, -5.244], [-0.002, -0.001, -5.278], [-9.326, -1.798, -4.712], [-4.659, -4.475, -4.71], [-3.111, -1.797, -4.714], [-7.763, -4.483, -4.68], [-6.204, -1.799, -4.71], [-4.658, 0.897, -4.677], [-3.104, 3.594, -4.711], [-1.545, 0.893, -4.709], [-9.318, -1.793, -2.781], [-4.659, -4.483, -2.781], [-3.106, -1.793, -2.781], [-7.765, -4.483, -2.781], [-6.212, -1.793, -2.781], [-4.659, 0.897, -2.781], [-3.106, 3.586, -2.781], [-1.553, 0.897, -2.781], [-7.765, -2.69, -2.193], [-6.212, 0.0, -2.193], [-4.659, 2.69, -2.193], [-6.212, -5.38, -2.193], [-4.659, -2.69, -2.193], [-3.106, 0.0, -2.193], [-9.318, -5.38, -2.193], [0.0, 0.0, -2.193], [-7.765, -2.69, -0.294], [-6.212, 0.0, -0.294], [-4.659, 2.69, -0.294], [-6.212, -5.38, -0.294], [-4.659, -2.69, -0.294], [-3.106, 0.0, -0.294], [-9.318, -5.38, -0.294], [0.0, 0.0, -0.294], [-9.318, -1.793, 0.294], [-4.659, -4.483, 0.294], [-3.106, -1.793, 0.294], [-7.765, -4.483, 0.294], [-6.212, -1.793, 0.294], [-4.659, 0.897, 0.294], [-3.106, 3.586, 0.294], [-1.553, 0.897, 0.294], [-9.318, -1.793, 2.193], [-4.659, -4.483, 2.193], [-3.106, -1.793, 2.193], [-7.765, -4.483, 2.193], [-6.212, -1.793, 2.193], [-4.659, 0.897, 2.193], [-3.106, 3.586, 2.193], [-1.553, 0.897, 2.193], [-7.765, -2.69, 2.781], [-6.212, 0.0, 2.781], [-4.659, 2.69, 2.781], [-6.212, -5.38, 2.781], [-4.659, -2.69, 2.781], [-3.106, 0.0, 2.781], [-9.318, -5.38, 2.781], [0.0, 0.0, 2.781], [-7.764, -2.69, 4.684], [-6.211, -0.0, 4.684], [-4.658, 2.69, 4.684], [-6.211, -5.38, 4.684], [-4.658, -2.69, 4.684], [-3.105, -0.0, 4.684], [-9.317, -5.38, 4.684], [0.001, -0.0, 4.684], [-9.318, -1.794, 5.27], [-4.658, -4.484, 5.271], [-3.106, -1.794, 5.271], [-7.764, -4.484, 5.271], [-6.212, -1.794, 5.271], [-4.659, 0.896, 5.271], [-3.106, 3.586, 5.271], [-1.553, 0.896, 5.271], [-6.211, -1.793, 7.173], [-3.105, 3.586, 7.174], [-9.317, -1.794, 7.173], [-4.659, -4.483, 7.174], [-4.658, 0.896, 7.174], [-7.764, -4.483, 7.174], [-1.552, 0.896, 7.174], [-3.105, -1.793, 7.174], [-4.658, -2.69, 7.754], [-6.212, -0.0, 7.754], [-10.87, -2.69, 7.755], [-7.764, -2.69, 7.754], [-4.658, 2.689, 7.754], [-6.212, -5.381, 7.754], [-1.552, 2.689, 7.755], [-3.106, 0.0, 7.755], [-4.656, 2.688, 9.656], [-4.657, -2.69, 9.656], [-10.868, -2.691, 9.657], [-6.209, -0.001, 9.657], [-7.762, -2.69, 9.656], [-6.21, -5.382, 9.657], [-9.316, -5.381, 9.658], [-3.104, -0.0, 9.658], [-3.104, -1.794, 10.305], [-4.657, -4.484, 10.305], [-3.103, 3.585, 10.307], [-9.316, -1.794, 10.308], [-6.21, -1.795, 10.306], [-4.658, 0.896, 10.307], [-1.551, 0.894, 10.306], [-7.764, -4.484, 10.306], [-6.222, 1.808, 11.92], [-1.538, -0.911, 11.922], [-9.301, -3.569, 11.93], [-6.218, -3.605, 11.923], [-7.778, -6.28, 11.933], [-7.745, -0.891, 11.934], [-3.106, 1.787, 11.941], [-4.652, -0.891, 11.94], [-2.205, -0.355, 15.428], [-5.561, 1.222, 15.403], [-5.907, -2.49, 15.355], [-6.222, -6.278, 15.374], [-9.676, -4.709, 15.412]]}, "structure_relaxed_in_r2scan": {"lattice_angstrom": [[-3.106, 5.38, 0.0], [-7.765, -8.069, 0.0], [-1.843, -4.061, 34.251]], "species": ["Na", "Na", "Na", "Na", "Na", "Na", "Na", "Na", "Na", "Na", "Al", "Al", "Al", "Al", "Al", "Al", "Al", "Al", "N", "N", "N", "N", "N", "N", "N", "N", "Al", "Al", "Al", "Al", "Al", "Al", "Al", "Al", "N", "N", "N", "N", "N", "N", "N", "N", "Al", "Al", "Al", "Al", "Al", "Al", "Al", "Al", "N", "N", "N", "N", "N", "N", "N", "N", "Al", "Al", "Al", "Al", "Al", "Al", "Al", "Al", "N", "N", "N", "N", "N", "N", "N", "N", "Al", "Al", "Al", "Al", "Al", "Al", "Al", "Al", "N", "N", "N", "N", "N", "N", "N", "N", "Al", "Al", "Al", "Al", "Al", "Al", "Al", "Al", "N", "N", "N", "N", "N", "N", "N", "N", "Al", "Al", "Al", "Al", "Al", "Al", "Al", "Al", "N", "N", "N", "N", "N", "N", "N", "N", "Al", "Al", "Al", "Al", "Al", "Al", "Al", "Al", "N", "N", "N", "N", "N", "N", "N", "N", "Al", "Al", "Al", "Al", "Al", "Al", "Al", "Al", "N", "N", "N", "N", "N", "N", "N", "N", "Na", "Na", "Na", "Na", "Na", "Na", "Na", "Na", "Na", "Na", "Na", "Na", "Na"], "cartesian_positions_angstrom": [[-5.912, 0.44, -16.179], [-2.502, -1.185, -16.277], [-6.196, -3.331, -16.117], [-2.19, 2.576, -16.116], [-9.679, -1.747, -16.094], [-7.9, -4.439, -13.118], [-4.041, 1.395, -13.18], [-3.958, 5.077, -13.203], [-7.763, -0.777, -13.165], [-4.143, -2.179, -13.223], [-6.202, -0.002, -10.306], [-6.216, -5.39, -10.342], [-4.666, 2.708, -10.333], [-1.576, 2.678, -10.284], [0.017, 0.001, -10.119], [-3.105, -0.016, -10.365], [-7.769, -2.675, -10.34], [-4.676, -2.703, -10.102], [-4.653, 0.903, -9.7], [-7.774, -4.483, -9.702], [-3.11, 3.578, -9.645], [-9.306, -1.785, -9.642], [-4.658, -4.505, -9.658], [-1.56, 0.891, -9.665], [-6.225, -1.785, -9.647], [-3.109, -1.792, -9.658], [-4.655, 0.899, -7.778], [-3.109, 3.577, -7.732], [-7.764, -4.481, -7.774], [-4.659, -4.498, -7.741], [-9.306, -1.785, -7.737], [-1.563, 0.898, -7.743], [-6.224, -1.786, -7.735], [-3.1, -1.787, -7.743], [-4.66, -2.692, -7.186], [-3.11, 0.003, -7.171], [-7.765, -2.695, -7.166], [-9.312, -5.379, -7.175], [0.0, 0.002, -7.181], [-4.661, 2.686, -7.17], [-6.217, -5.374, -7.167], [-6.204, 0.005, -7.17], [-7.765, -2.693, -5.261], [-6.208, 0.002, -5.263], [-4.66, 2.687, -5.263], [-6.215, -5.377, -5.262], [-4.659, -2.69, -5.272], [-3.108, 0.002, -5.264], [-9.314, -5.379, -5.265], [-0.001, 0.0, -5.27], [-9.32, -1.794, -4.69], [-4.659, -4.482, -4.69], [-3.108, -1.794, -4.691], [-7.766, -4.484, -4.684], [-6.211, -1.794, -4.691], [-4.659, 0.897, -4.684], [-3.106, 3.587, -4.692], [-1.553, 0.896, -4.69], [-9.318, -1.793, -2.781], [-4.659, -4.483, -2.781], [-3.106, -1.793, -2.781], [-7.765, -4.483, -2.781], [-6.212, -1.793, -2.781], [-4.659, 0.897, -2.781], [-3.106, 3.586, -2.781], [-1.553, 0.897, -2.781], [-7.765, -2.69, -2.193], [-6.212, 0.0, -2.193], [-4.659, 2.69, -2.193], [-6.212, -5.38, -2.193], [-4.659, -2.69, -2.193], [-3.106, 0.0, -2.193], [-9.318, -5.38, -2.193], [0.0, 0.0, -2.193], [-7.765, -2.69, -0.294], [-6.212, 0.0, -0.294], [-4.659, 2.69, -0.294], [-6.212, -5.38, -0.294], [-4.659, -2.69, -0.294], [-3.106, 0.0, -0.294], [-9.318, -5.38, -0.294], [0.0, 0.0, -0.294], [-9.318, -1.793, 0.294], [-4.659, -4.483, 0.294], [-3.106, -1.793, 0.294], [-7.765, -4.483, 0.294], [-6.212, -1.793, 0.294], [-4.659, 0.897, 0.294], [-3.106, 3.586, 0.294], [-1.553, 0.897, 0.294], [-9.318, -1.793, 2.193], [-4.659, -4.483, 2.193], [-3.106, -1.793, 2.193], [-7.765, -4.483, 2.193], [-6.212, -1.793, 2.193], [-4.659, 0.897, 2.193], [-3.106, 3.586, 2.193], [-1.553, 0.897, 2.193], [-7.765, -2.69, 2.781], [-6.212, 0.0, 2.781], [-4.659, 2.69, 2.781], [-6.212, -5.38, 2.781], [-4.659, -2.69, 2.781], [-3.106, 0.0, 2.781], [-9.318, -5.38, 2.781], [0.0, 0.0, 2.781], [-7.765, -2.69, 4.688], [-6.212, -0.0, 4.688], [-4.659, 2.69, 4.688], [-6.212, -5.38, 4.688], [-4.659, -2.69, 4.688], [-3.106, -0.0, 4.688], [-9.318, -5.38, 4.688], [-0.001, -0.0, 4.688], [-9.319, -1.794, 5.264], [-4.66, -4.484, 5.264], [-3.107, -1.793, 5.264], [-7.766, -4.483, 5.264], [-6.213, -1.794, 5.263], [-4.66, 0.896, 5.264], [-3.107, 3.586, 5.264], [-1.554, 0.896, 5.264], [-6.213, -1.793, 7.172], [-3.106, 3.586, 7.172], [-9.318, -1.793, 7.172], [-4.66, -4.484, 7.173], [-4.66, 0.896, 7.172], [-7.766, -4.484, 7.173], [-1.554, 0.896, 7.173], [-3.107, -1.793, 7.173], [-4.66, -2.689, 7.744], [-6.212, -0.0, 7.745], [-10.871, -2.69, 7.744], [-7.765, -2.69, 7.745], [-4.659, 2.69, 7.744], [-6.212, -5.38, 7.745], [-1.553, 2.69, 7.745], [-3.107, 0.0, 7.746], [-4.658, 2.688, 9.651], [-4.661, -2.689, 9.65], [-10.871, -2.69, 9.65], [-6.212, -0.002, 9.652], [-7.765, -2.69, 9.652], [-6.213, -5.381, 9.652], [-9.32, -5.381, 9.653], [-3.108, 0.0, 9.654], [-3.107, -1.794, 10.286], [-4.66, -4.484, 10.284], [-3.107, 3.586, 10.286], [-9.319, -1.793, 10.289], [-6.213, -1.795, 10.289], [-4.662, 0.896, 10.29], [-1.555, 0.895, 10.287], [-7.767, -4.484, 10.287], [-6.229, 1.804, 11.942], [-1.54, -0.907, 11.947], [-9.312, -3.571, 11.957], [-6.216, -3.605, 11.955], [-7.786, -6.282, 11.966], [-7.748, -0.894, 11.969], [-3.113, 1.788, 11.982], [-4.656, -0.895, 11.98], [-2.186, -0.366, 15.314], [-5.56, 1.253, 15.261], [-5.883, -2.486, 15.269], [-6.246, -6.33, 15.253], [-9.693, -4.723, 15.298]]}}, {"contact_face": "(110)", "contact_strains_percent": [2.7, -3.2], "area_angstrom2": 75.2, "formula": "Al81N81Na32", "electron_barrier_eV": 4.61, "hole_barrier_eV": 1.0, "interface_energy_J_per_m2": 1.78, "rough_electron_barrier_at_the_opposite_face_eV": 1.51, "k_mesh": [4, 4, 1], "largest_force_eV_per_angstrom": 0.018, "relaxation_settled": true, "thickest_mixed_layer_angstrom": 0.0, "contact_atoms": 32, "contact_atoms_over_3.6_angstrom_from_the_semiconductors": 18, "structure_from_the_learned_potential": {"lattice_angstrom": [[6.212, 5.38, 0.0], [-4.659, 8.069, 0.0], [2.582, 0.027, 37.789]], "species": ["Na", "Na", "Na", "Na", "Na", "Na", "Al", "Al", "Al", "Al", "Al", "Al", "Al", "Al", "Al", "N", "N", "N", "N", "N", "N", "N", "N", "N", "Al", "Al", "Al", "Al", "Al", "Al", "Al", "Al", "Al", "N", "N", "N", "N", "N", "N", "N", "N", "N", "Al", "Al", "Al", "Al", "Al", "Al", "Al", "Al", "Al", "N", "N", "N", "N", "N", "N", "N", "N", "N", "Al", "Al", "Al", "Al", "Al", "Al", "Al", "Al", "Al", "N", "N", "N", "N", "N", "N", "N", "N", "N", "Al", "Al", "Al", "Al", "Al", "Al", "Al", "Al", "Al", "N", "N", "N", "N", "N", "N", "N", "N", "N", "Al", "Al", "Al", "Al", "Al", "Al", "Al", "Al", "Al", "N", "N", "N", "N", "N", "N", "N", "N", "N", "Al", "Al", "Al", "Al", "Al", "Al", "Al", "Al", "Al", "N", "N", "N", "N", "N", "N", "N", "N", "N", "Al", "Al", "Al", "Al", "Al", "Al", "Al", "Al", "Al", "N", "N", "N", "N", "N", "N", "N", "N", "N", "Al", "Al", "Al", "Al", "Al", "Al", "Al", "Al", "Al", "N", "N", "N", "N", "N", "N", "N", "N", "N", "Na", "Na", "Na", "Na", "Na", "Na", "Na", "Na", "Na", "Na", "Na", "Na", "Na", "Na", "Na", "Na", "Na", "Na", "Na", "Na", "Na", "Na", "Na", "Na", "Na", "Na"], "cartesian_positions_angstrom": [[-2.438, 5.894, -13.309], [1.132, 4.842, -13.244], [3.902, 7.576, -13.248], [4.706, 4.141, -13.232], [0.392, 8.606, -13.23], [-3.174, 9.382, -13.192], [3.115, 5.38, -10.348], [-1.556, 8.069, -10.331], [6.214, 5.377, -10.254], [1.556, 2.694, -10.215], [-0.007, 10.754, -10.209], [0.001, 5.388, -10.193], [1.557, 8.065, -10.197], [3.109, 10.762, -10.195], [4.66, 8.062, -10.163], [3.104, 3.597, -9.683], [-3.102, 8.96, -9.684], [1.57, 6.27, -9.682], [4.659, 6.261, -9.677], [-0.007, 8.958, -9.678], [1.552, 11.654, -9.674], [-0.0, 3.588, -9.667], [-1.548, 6.289, -9.67], [3.106, 8.968, -9.659], [3.107, 3.595, -7.734], [-3.102, 8.962, -7.733], [1.564, 6.271, -7.729], [4.656, 6.265, -7.73], [-0.009, 8.963, -7.726], [1.552, 11.66, -7.72], [-1.551, 6.288, -7.721], [0.004, 3.586, -7.71], [3.104, 8.968, -7.706], [1.558, 2.688, -7.189], [-0.001, 10.759, -7.19], [4.66, 8.064, -7.19], [0.003, 5.383, -7.189], [1.55, 8.067, -7.188], [-3.104, 5.383, -7.186], [-4.657, 8.071, -7.184], [3.108, 5.378, -7.175], [-1.554, 8.072, -7.174], [-3.105, 5.382, -5.254], [-1.553, 8.071, -5.253], [-0.0, 10.759, -5.258], [-1.552, 2.687, -5.255], [0.002, 5.381, -5.256], [1.551, 8.068, -5.256], [0.002, 0.001, -5.256], [1.557, 2.688, -5.258], [3.107, 5.379, -5.254], [1.552, 11.655, -4.699], [-3.106, 8.966, -4.695], [3.107, 3.585, -4.696], [3.106, 8.965, -4.702], [-1.552, 6.276, -4.697], [0.001, 8.966, -4.697], [4.66, 6.275, -4.696], [0.001, 3.586, -4.702], [1.553, 6.276, -4.696], [1.553, 11.656, -2.781], [-3.106, 8.966, -2.781], [3.106, 3.586, -2.781], [3.106, 8.966, -2.781], [-1.553, 6.276, -2.781], [0.0, 8.966, -2.781], [4.659, 6.276, -2.781], [0.0, 3.586, -2.781], [1.553, 6.276, -2.781], [-3.106, 5.38, -2.193], [-1.553, 8.069, -2.193], [0.0, 10.759, -2.193], [-1.553, 2.69, -2.193], [0.0, 5.38, -2.193], [1.553, 8.069, -2.193], [0.0, 0.0, -2.193], [1.553, 2.69, -2.193], [3.106, 5.38, -2.193], [-3.106, 5.38, -0.294], [-1.553, 8.069, -0.294], [0.0, 10.759, -0.294], [-1.553, 2.69, -0.294], [0.0, 5.38, -0.294], [1.553, 8.069, -0.294], [0.0, 0.0, -0.294], [1.553, 2.69, -0.294], [3.106, 5.38, -0.294], [1.553, 11.656, 0.294], [-3.106, 8.966, 0.294], [3.106, 3.586, 0.294], [3.106, 8.966, 0.294], [-1.553, 6.276, 0.294], [0.0, 8.966, 0.294], [4.659, 6.276, 0.294], [0.0, 3.586, 0.294], [1.553, 6.276, 0.294], [1.553, 11.656, 2.193], [-3.106, 8.966, 2.193], [3.106, 3.586, 2.193], [3.106, 8.966, 2.193], [-1.553, 6.276, 2.193], [0.0, 8.966, 2.193], [4.659, 6.276, 2.193], [0.0, 3.586, 2.193], [1.553, 6.276, 2.193], [-3.106, 5.38, 2.781], [-1.553, 8.069, 2.781], [0.0, 10.759, 2.781], [-1.553, 2.69, 2.781], [0.0, 5.38, 2.781], [1.553, 8.069, 2.781], [0.0, 0.0, 2.781], [1.553, 2.69, 2.781], [3.106, 5.38, 2.781], [-3.104, 5.379, 4.691], [-1.553, 8.068, 4.687], [0.002, 10.761, 4.685], [-1.552, 2.69, 4.692], [-0.0, 5.378, 4.69], [1.555, 8.069, 4.688], [-0.001, -0.001, 4.686], [1.554, 2.691, 4.688], [3.108, 5.38, 4.686], [1.553, 11.656, 5.27], [-3.108, 8.965, 5.262], [3.108, 3.587, 5.267], [3.106, 8.965, 5.271], [-1.552, 6.277, 5.269], [0.0, 8.968, 5.261], [4.66, 6.274, 5.271], [0.001, 3.585, 5.269], [1.555, 6.273, 5.264], [-0.001, 8.971, 7.166], [-3.107, 8.966, 7.167], [1.55, 6.27, 7.173], [3.112, 3.588, 7.175], [1.558, 11.657, 7.181], [4.659, 6.278, 7.182], [0.002, 3.584, 7.184], [-1.553, 6.278, 7.184], [3.104, 8.964, 7.187], [1.54, 8.062, 7.732], [1.565, 2.685, 7.735], [-1.554, 8.081, 7.732], [0.001, 5.378, 7.741], [4.66, 8.066, 7.744], [3.105, 10.759, 7.743], [0.005, 10.761, 7.754], [3.106, 5.379, 7.755], [0.002, 0.002, 7.757], [1.566, 2.687, 9.64], [-1.553, 8.077, 9.638], [1.54, 8.056, 9.639], [-0.027, 5.362, 9.663], [0.013, 10.759, 9.665], [-3.078, 5.362, 9.667], [-1.55, 2.718, 9.667], [3.104, 5.386, 9.668], [-4.653, 8.072, 9.672], [3.083, 8.949, 10.228], [-1.553, 6.3, 10.233], [0.024, 3.573, 10.234], [1.543, 6.271, 10.302], [-0.0, 8.964, 10.3], [3.112, 3.587, 10.306], [-3.1, 8.969, 10.307], [1.563, 11.652, 10.31], [4.661, 6.283, 10.308], [1.437, 4.502, 11.896], [1.669, 9.829, 11.894], [-0.063, 7.077, 11.895], [-3.056, 7.079, 11.908], [-0.024, 1.895, 11.908], [3.16, 7.276, 11.899], [-1.533, 9.858, 11.916], [4.65, 4.492, 11.923], [-2.068, 8.099, 15.466], [2.107, 3.581, 15.412], [1.549, 7.185, 15.369], [1.028, 10.8, 15.432], [5.176, 6.273, 15.469], [-1.547, 4.483, 14.937], [-0.486, 9.438, 18.462], [3.568, 4.949, 18.46], [3.173, 8.585, 18.293], [-3.669, 6.756, 18.467], [0.551, 2.267, 18.448], [-0.078, 5.815, 18.304], [1.019, 10.786, 21.497], [5.156, 6.296, 21.395], [-1.569, 4.519, 21.437], [-2.065, 8.099, 21.431], [2.038, 3.605, 21.5], [1.568, 7.211, 21.318]]}, "structure_relaxed_in_r2scan": {"lattice_angstrom": [[6.212, 5.38, 0.0], [-4.659, 8.069, 0.0], [2.58, 0.032, 37.785]], "species": ["Na", "Na", "Na", "Na", "Na", "Na", "Al", "Al", "Al", "Al", "Al", "Al", "Al", "Al", "Al", "N", "N", "N", "N", "N", "N", "N", "N", "N", "Al", "Al", "Al", "Al", "Al", "Al", "Al", "Al", "Al", "N", "N", "N", "N", "N", "N", "N", "N", "N", "Al", "Al", "Al", "Al", "Al", "Al", "Al", "Al", "Al", "N", "N", "N", "N", "N", "N", "N", "N", "N", "Al", "Al", "Al", "Al", "Al", "Al", "Al", "Al", "Al", "N", "N", "N", "N", "N", "N", "N", "N", "N", "Al", "Al", "Al", "Al", "Al", "Al", "Al", "Al", "Al", "N", "N", "N", "N", "N", "N", "N", "N", "N", "Al", "Al", "Al", "Al", "Al", "Al", "Al", "Al", "Al", "N", "N", "N", "N", "N", "N", "N", "N", "N", "Al", "Al", "Al", "Al", "Al", "Al", "Al", "Al", "Al", "N", "N", "N", "N", "N", "N", "N", "N", "N", "Al", "Al", "Al", "Al", "Al", "Al", "Al", "Al", "Al", "N", "N", "N", "N", "N", "N", "N", "N", "N", "Al", "Al", "Al", "Al", "Al", "Al", "Al", "Al", "Al", "N", "N", "N", "N", "N", "N", "N", "N", "N", "Na", "Na", "Na", "Na", "Na", "Na", "Na", "Na", "Na", "Na", "Na", "Na", "Na", "Na", "Na", "Na", "Na", "Na", "Na", "Na", "Na", "Na", "Na", "Na", "Na", "Na"], "cartesian_positions_angstrom": [[-2.311, 5.925, -13.271], [1.207, 4.886, -13.236], [3.82, 7.586, -13.262], [4.764, 4.125, -13.225], [0.306, 8.619, -13.216], [-3.222, 9.321, -13.175], [3.113, 5.389, -10.325], [-1.562, 8.052, -10.351], [6.203, 5.37, -10.317], [1.559, 2.718, -10.254], [-0.008, 10.744, -10.262], [-0.015, 5.398, -10.266], [1.568, 8.042, -10.282], [3.082, 10.749, -10.198], [4.664, 8.075, -10.176], [3.116, 3.597, -9.664], [-3.107, 8.975, -9.704], [1.557, 6.262, -9.658], [4.666, 6.277, -9.659], [0.002, 8.946, -9.691], [1.539, 11.654, -9.654], [0.002, 3.603, -9.65], [-1.572, 6.274, -9.657], [3.102, 8.96, -9.636], [3.11, 3.591, -7.749], [-3.105, 8.966, -7.773], [1.557, 6.271, -7.746], [4.662, 6.269, -7.743], [-0.002, 8.958, -7.764], [1.547, 11.66, -7.738], [-1.555, 6.282, -7.742], [0.005, 3.594, -7.73], [3.099, 8.963, -7.719], [1.556, 2.688, -7.183], [-0.002, 10.752, -7.18], [4.661, 8.068, -7.176], [-0.001, 5.385, -7.17], [1.547, 8.065, -7.172], [-3.109, 5.382, -7.173], [-4.653, 8.072, -7.176], [3.109, 5.379, -7.168], [-1.556, 8.074, -7.181], [-3.107, 5.382, -5.26], [-1.555, 8.072, -5.267], [-0.001, 10.756, -5.265], [-1.552, 2.688, -5.26], [0.0, 5.382, -5.259], [1.549, 8.068, -5.261], [0.003, 0.002, -5.264], [1.555, 2.688, -5.266], [3.107, 5.379, -5.259], [1.551, 11.656, -4.694], [-3.106, 8.967, -4.692], [3.106, 3.585, -4.693], [3.105, 8.966, -4.695], [-1.554, 6.278, -4.693], [-0.002, 8.965, -4.691], [4.661, 6.276, -4.692], [0.001, 3.586, -4.695], [1.554, 6.276, -4.69], [1.553, 11.656, -2.781], [-3.106, 8.966, -2.781], [3.106, 3.586, -2.781], [3.106, 8.966, -2.781], [-1.553, 6.276, -2.781], [0.0, 8.966, -2.781], [4.659, 6.276, -2.781], [0.0, 3.586, -2.781], [1.553, 6.276, -2.781], [-3.106, 5.38, -2.193], [-1.553, 8.069, -2.193], [0.0, 10.759, -2.193], [-1.553, 2.69, -2.193], [0.0, 5.38, -2.193], [1.553, 8.069, -2.193], [0.0, 0.0, -2.193], [1.553, 2.69, -2.193], [3.106, 5.38, -2.193], [-3.106, 5.38, -0.294], [-1.553, 8.069, -0.294], [0.0, 10.759, -0.294], [-1.553, 2.69, -0.294], [0.0, 5.38, -0.294], [1.553, 8.069, -0.294], [0.0, 0.0, -0.294], [1.553, 2.69, -0.294], [3.106, 5.38, -0.294], [1.553, 11.656, 0.294], [-3.106, 8.966, 0.294], [3.106, 3.586, 0.294], [3.106, 8.966, 0.294], [-1.553, 6.276, 0.294], [0.0, 8.966, 0.294], [4.659, 6.276, 0.294], [0.0, 3.586, 0.294], [1.553, 6.276, 0.294], [1.553, 11.656, 2.193], [-3.106, 8.966, 2.193], [3.106, 3.586, 2.193], [3.106, 8.966, 2.193], [-1.553, 6.276, 2.193], [0.0, 8.966, 2.193], [4.659, 6.276, 2.193], [0.0, 3.586, 2.193], [1.553, 6.276, 2.193], [-3.106, 5.38, 2.781], [-1.553, 8.069, 2.781], [0.0, 10.759, 2.781], [-1.553, 2.69, 2.781], [0.0, 5.38, 2.781], [1.553, 8.069, 2.781], [0.0, 0.0, 2.781], [1.553, 2.69, 2.781], [3.106, 5.38, 2.781], [-3.105, 5.379, 4.695], [-1.554, 8.068, 4.691], [0.002, 10.761, 4.689], [-1.553, 2.69, 4.695], [-0.001, 5.378, 4.693], [1.554, 8.069, 4.693], [-0.002, -0.0, 4.69], [1.553, 2.691, 4.692], [3.107, 5.38, 4.69], [1.553, 11.657, 5.264], [-3.109, 8.965, 5.256], [3.108, 3.587, 5.261], [3.105, 8.965, 5.264], [-1.553, 6.277, 5.262], [-0.0, 8.969, 5.256], [4.659, 6.274, 5.265], [0.001, 3.585, 5.263], [1.554, 6.274, 5.259], [-0.002, 8.97, 7.164], [-3.108, 8.966, 7.165], [1.549, 6.27, 7.171], [3.112, 3.588, 7.172], [1.558, 11.657, 7.178], [4.659, 6.278, 7.179], [0.0, 3.584, 7.181], [-1.553, 6.277, 7.18], [3.104, 8.964, 7.183], [1.541, 8.062, 7.728], [1.564, 2.686, 7.73], [-1.555, 8.08, 7.728], [-0.0, 5.378, 7.737], [4.659, 8.066, 7.74], [3.105, 10.759, 7.739], [0.004, 10.761, 7.747], [3.106, 5.38, 7.75], [0.001, 0.002, 7.752], [1.562, 2.689, 9.635], [-1.555, 8.076, 9.633], [1.539, 8.058, 9.633], [-0.03, 5.362, 9.657], [0.011, 10.76, 9.656], [-3.079, 5.362, 9.66], [-1.553, 2.72, 9.662], [3.101, 5.386, 9.661], [-4.655, 8.073, 9.664], [3.082, 8.95, 10.224], [-1.555, 6.299, 10.228], [0.021, 3.574, 10.229], [1.541, 6.271, 10.289], [-0.002, 8.966, 10.286], [3.111, 3.588, 10.291], [-3.102, 8.97, 10.293], [1.562, 11.653, 10.296], [4.659, 6.284, 10.298], [1.445, 4.499, 11.899], [1.655, 9.832, 11.898], [-0.058, 7.088, 11.901], [-3.063, 7.086, 11.91], [-0.026, 1.886, 11.909], [3.15, 7.265, 11.906], [-1.539, 9.857, 11.92], [4.648, 4.489, 11.931], [-2.067, 8.097, 15.416], [2.099, 3.595, 15.378], [1.548, 7.183, 15.327], [1.03, 10.775, 15.39], [5.178, 6.274, 15.417], [-1.54, 4.494, 14.889], [-0.465, 9.433, 18.461], [3.552, 4.952, 18.451], [3.19, 8.587, 18.258], [-3.683, 6.753, 18.46], [0.571, 2.271, 18.434], [-0.089, 5.812, 18.275], [1.029, 10.782, 21.553], [5.162, 6.303, 21.394], [-1.562, 4.518, 21.479], [-2.068, 8.091, 21.445], [2.03, 3.605, 21.551], [1.572, 7.214, 21.303]]}}], "run_times": ["structure search with the learned potential PET-MAD, 3 runs (167 to 194 atoms): 743 to 995 s each on 16 vCPUs (AMD EPYC).", "r²SCAN relaxation in our DFT code, 3 runs (167 to 194 atoms): 142 to 218 s each on 16 vCPUs (AMD EPYC, Intel Xeon).", "r²SCAN single point in our DFT code (170 atoms): 285 s on 16 vCPUs (AMD EPYC).", "r²SCAN single point in our DFT code, 2 runs (167 to 194 atoms): 150 to 223 s each on 16 vCPUs (AMD EPYC)."]}